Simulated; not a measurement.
{"formula": "CoPd5Se12", "space_group": "C2/m", "property": "orbital make-up of the electronic states", "method": {"name": "r²SCAN+rVV10, with Löwdin's projections of the states", "program": "our DFT code", "known_error": "In our tests on 61 crystals, our DFT code and VASP agreed within 0.05 eV on a centre and 1 point on a share nine times in ten, but another choice of orbitals often changes a share by 10 to 60% of itself, and typically moves a centre by 0.1 eV, or by 0.3 for an early metal's d and 0.7 for a metal's p."}, "notes": ["Our DFT code projects the states on free atoms' orbitals, made orthogonal by Löwdin's method, and our own script averages over energy, so counts and shares are approximate.", "A shell's centre is the mean energy of the middle 80% of its filled states, over all its element's atoms, and its marks are the means around their 10% and 90% points. Its count includes its share of the bonds, so a formally empty shell has one too.", "Energies are from the Fermi level, and states are counted down to −12 eV, or −17 for Se 4p. A shell may have gaps between its marks, so its centre is a mean and needn't be a level. Weight in a distant band can pull a mark far out, and the centre too.", "Densities of states are of both spins, and are converged to about 5%, except beside narrow peaks and in dips. Those at the Fermi level are averaged over about 0.1 eV, so beside a steep edge they take in its tail.", "The rest of the states lies in shells that aren't named, such as most elements' outer s, or in no orbital, as between the atoms. Most metals' empty p shells aren't projected on, so their neighbours' counts and shares take in part of that weight.", "These states are calculated without spin–orbit coupling, which would split Se 4p."], "structure": {"cell": {"a": 6.374, "b": 11.039, "c": 10.686, "beta": 101.41}, "sites": [["Co", "2a", 0, 0, 0], ["Pd", "2d", 0, 0.5, 0.5], ["Pd", "4g", 0, 0.3334, 0], ["Pd", "4h", 0, 0.1663, 0.5], ["Se", "4i", 0.209, 0, 0.6276], ["Se", "4i", 0.3571, 0, 0.1192], ["Se", "8j", 0.1193, 0.1587, 0.8808], ["Se", "8j", 0.2087, 0.3333, 0.6267]], "relaxed_in": "r²SCAN+rVV10", "starting_structure": "a calculated one from the Alexandria database"}, "values": {"filled_shells": {"Co 3d": {"electrons_per_atom": 7.7, "centre_eV": -1.69, "lower_mark_eV": -3.8, "upper_mark_eV": -0.6}, "Pd 4d": {"electrons_per_atom": 8.7, "centre_eV": -4.09, "lower_mark_eV": -5.7, "upper_mark_eV": -2.2}, "Se 4p": {"electrons_per_atom": 4.3, "centre_eV": -3.38, "lower_mark_eV": -5.9, "upper_mark_eV": -0.9}}, "states_at_the_fermi_level_per_eV_per_atom": 0.17, "mean_states_per_eV_per_atom_in_ranges_from_the_fermi_level": {"−1.5 to 0 eV": 0.59, "−0.3 to 0 eV": 0.24, "0 to 0.3 eV": 0.25, "0 to 1.5 eV": 0.56}, "shares_at_the_fermi_level_percent": {"Se 4p": 77, "Co 3d": 10, "Pd 4d": 10, "the rest": 4}, "states_at_the_fermi_level_per_eV_per_atom_of_its_element": {"Co 3d": 0.29, "Pd 4d": 0.059, "Se 4p": 0.19}}, "ground_state": {"method": "r²SCAN+rVV10", "program": "our DFT code", "energy_above_hull_meV_per_atom": 21, "magnetic_order": "none"}, "notes_on_the_results": {"notes": ["Within 1.5 eV of the Fermi level the density of states, per eV and atom and averaged over about 0.1 eV, is highest (0.98) at the upper end of that range. Within 1.5 eV of the Fermi level it is lowest (0.17) at the Fermi level."]}, "run_times": {"this_property": ["Our DFT code, r²SCAN+rVV10 single point with density of states (18 atoms, 196 k-points, 1,008-point k-mesh for the density of states): 2.0 min on 16 vCPUs (Intel Xeon)."]}}